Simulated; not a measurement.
{"formula": "Li3CeCl7", "space_group": "Cm", "property": "Bader charges", "method": {"name": "r²SCAN+rVV10, with Bader's analysis of the density", "program": "our DFT code", "known_error": "In our tests on over 100 crystals, our DFT code's and VASP's mean charges of an element differed by 0.01 e in the median, and by about 0.3 e at most, in perchlorates, where our DFT code's match a calculation with all the electrons."}, "notes": ["Sites are numbered by element in the order of the structure's list, and are given only where an element's atoms differ by 0.05 e or more.", "A Bader charge is not an oxidation state: in a salt it's usually smaller, and in an alloy it also counts how the atoms share the space.", "Our own script averages the atoms' charges, and gives any maximum of the density on a bond between two like atoms of a non-metal or metalloid to those atoms.", "The remaining notes are on the crystal's structure and ground state.", "The gap of a halide in r²SCAN+rVV10 is typically 25 to 35% too narrow, by our tests."], "values": {"mean_charges_e": {"Li": 0.91, "Ce": 2.23, "Cl": -0.71}, "charges_of_unlike_sites_e": {"Cl1": -0.72, "Cl2": -0.81, "Cl3": -0.68, "Cl4": -0.67, "Cl5": -0.71}, "mean_basin_volumes_Å3": {"Li": 3.8, "Ce": 17.7, "Cl": 31.5}}, "structure": {"cell": {"a": 11.463, "b": 7.712, "c": 7.901, "beta": 130.17}, "sites": [["Li", "2a", 0, 0, 0], ["Li", "4b", 0.1183, 0.2256, 0.5731], ["Ce", "2a", 0.6008, 0, -0.0008], ["Cl", "2a", 0.3002, 0, 0.8067], ["Cl", "2a", 0.7222, 0, 0.7632], ["Cl", "2a", 0.9014, 0, 0.3081], ["Cl", "4b", 0.0055, 0.2162, 0.7572], ["Cl", "4b", 0.1212, 0.2574, 0.2633]], "relaxed_in": "r²SCAN+rVV10", "starting_structure": "a calculated one from the Alexandria database"}, "ground_state": {"method": "r²SCAN+rVV10", "program": "our DFT code", "energy_above_hull_meV_per_atom": 58, "magnetic_order": "none"}, "notes_on_the_results": {"notes": ["The basins leave out 6% of the cell, where the density is under 0.001 electrons per bohr³."]}, "run_times": {"this_property": ["Our DFT code, r²SCAN+rVV10 single point with Bader charges (11 atoms, 160 k-points): 33 s on 16 vCPUs (Intel Xeon)."]}}